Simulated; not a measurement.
{"formula": "In(SH)S", "space_group": "Pmn2_1", "property": "band gap under pressure", "method": {"name": "r²SCAN, from cells of slightly less and more volume with the shape and atoms relaxed, at 0 K", "program": "dft", "known_error": "In our tests of r²SCAN on nine mostly stiff crystals without moments, the gap's dE/d ln V was on average 1.0 eV from the measured one and its dE/dP 7 meV per GPa, though a soft crystal's error per GPa can be many times that."}, "notes": ["The remaining notes are on the crystal's structure and ground state.", "The gap in r²SCAN is typically 20 to 30% too narrow, by our tests."], "structure": {"cell": {"a": 3.879, "b": 5.805, "c": 6.55}, "sites": [["In", "2a", 0, 0.2183, 0], ["H", "2a", 0, 0.3325, 0.4656], ["S", "2a", 0, 0.0083, 0.6477], ["S", "2a", 0, 0.5163, 0.3323]], "relaxed_in": "r²SCAN", "starting_structure": "a calculated one, made by putting other elements into a structure from the Materials Project or the Crystallography Open Database and relaxing it with the learned potential PET-OMat"}, "values": {"gap_slope_with_pressure_meV_per_GPa": 108, "gap_slope_with_log_volume_eV": -5.6, "least_direct_gap_slope_with_log_volume_eV": -4.45, "hydrostatic_bulk_modulus_GPa": 51.7}, "ground_state": {"method": "r²SCAN", "program": "dft", "energy_above_hull_meV_per_atom": 18, "band_gap_eV": 1.45, "magnetic_order": "none"}, "notes_on_the_results": {"notes": ["With 2% less and more volume (steps of 0.02 in ln V), and the shape and atoms relaxed, the pressure changes by +1.11 and −0.96 GPa, which is a bulk modulus of 51.7 GPa. Each 1% of volume changes a by 0.18%, b by 0.44% and c by 0.39%.", "The r²SCAN gap changes by +120 meV when squeezed and by −104 meV when stretched, so dE/d ln V is −5.60 eV and dE/dP is 108.3 meV per GPa.", "The least direct gap changes by +95 meV when squeezed and by −83 meV when stretched, so its dE/d ln V is −4.45 eV and its dE/dP is 86.0 meV per GPa."]}, "run_times": {"this_property": ["r²SCAN relaxation in a fixed cell, 6 runs (8 atoms, 240 k-points): from 4 s (3 steps) to 7 s (6 steps) on 16 vCPUs (AMD EPYC), summing to 33 s.", "r²SCAN single point with band energies, 3 runs (8 atoms, 60 k-points): from 5 s to 6 s (both of those: bands at 55 k-points) on 4 vCPUs (AMD EPYC), summing to 16 s.", "Together these used 9.9 vCPU-minutes."]}}